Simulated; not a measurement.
{"material": "amorphous SiO₂/largely crystalline HfO₂ with an oxide layer of 75% Mo and 25% Gd", "family": "dipole layers between amorphous silica and largely crystalline hafnia", "design": {"dopant": "Mo", "codopant": "Gd", "share": 25}, "added_cations_1e14_per_cm2": {"Gd": 1.81, "Mo": 5.44}, "method": "Learned potentials made this structure. NEP89 quenched the two films, and PET-MAD relaxed them, and then, with every mass set to 25 u, melted the middle of the stack at 5000 K, held it at 3200 K for 4.5 ps, cooled it to 1400 K in 9 ps and then to 100 K, and relaxed it. r²SCAN in VASP at 420 eV (PAW, Γ point, dipole correction) then relaxed it for up to 12 steps, towards 0.12 eV/Å. Atoms tagged 0 stayed where the potentials put them, and those tagged 2 moved as one body. A threshold shift is the vacuum step of a blank, which is the same stack with a layer of HfO₂, less this stack's. The learned potential is poor for open 4f shells, so it melted Y in place of Gd, and only the DFT relaxation tells the two apart. There Gd is trivalent, with its 4f electrons held in the core, so their levels are left out of the gap. Our DFT code has no PAW file of Eu, Gd or Yb with 4f in the core, so VASP calculated these cells. The undoped ones are our DFT code's.", "check_against_measurements": "This method missed its check: for six elements, differences between mean shifts were 0.32 V off, where 0.25 was allowed and predicting no change gives 0.44. That supports a large change's direction, and not its size. The other quantities are unchecked. Measured with Gd alone, in other stacks: about −0.35 V from a cap of unknown dose, though +0.11 V without the gate's silicon overlayer (Caraveo-Frescas et al., Applied Physics Letters, 2012). No measured shift was compared for Mo.", "limits": "There is no silicon channel, gate metal or fixed charge, and the layer was put at the interface by hand. The potentials have no explicit long-range electrostatics. PET-MAD's energies favour large dipoles more than r²SCAN's do, so it probably exaggerates differences between layers. The slab's free faces can set its gap. The melt's height is fixed by an assumed volume for each oxide, which the added thickness mostly repeats.", "note": "This is one small glass. Its step scatters from glass to glass by 0.6 to 1.2 V, depending on the layer, so only the mean of many is a prediction. A state's shares are of its weight inside VASP's PAW spheres, and another division would give other shares.", "zero_of_the_shifts": "The blank only adds HfO₂ to HfO₂, which should shift nothing, yet its vacuum step lies 0.26 ± 0.05 V from that of the stack with no layer, for an unknown cause. So the zero of these shifts is unsure by about that much, and those from the blank were mostly more negative than the measured ones.", "threshold_shift_of_all_cells_V": {"mean": -0.372, "standard_error": 0.076, "cells": 127, "mean_from_the_stack_with_no_layer": -0.111}, "r2SCAN": {"vacuum_step_hafnia_less_silica_eV": -1.736, "slab_gap_eV": 2.668, "highest_filled_state_shares": {"O": 0.94, "Si": 0.0, "Hf": 0.06, "Mo": 0.0, "Gd": 0.0}, "lowest_empty_state_shares": {"O": 0.23, "Si": 0.0, "Hf": 0.05, "Mo": 0.7, "Gd": 0.01}, "threshold_shift_V": -0.209, "largest_force_left_eV_per_angstrom": 0.13, "dopants": {"Gd": {"effective_coordination_number": 6.21, "oxygen_bond_angstrom": 2.33, "share_of_its_oxygens_on_Si": 0.21, "share_of_its_oxygens_on_Hf": 0.57}, "Mo": {"effective_coordination_number": 4.02, "oxygen_bond_angstrom": 1.794, "share_of_its_oxygens_on_Si": 0.23, "share_of_its_oxygens_on_Hf": 0.42}}, "Si_O_Si_bridges": 44, "oxygens_on_one_Si": 8, "O_O_bonds": 0}, "structure_from_the_learned_potentials": {"cell_angstrom": [10.5, 10.5, 30.0], "elements": "O O O O O Si Si O Si Si Si Si O O O O O O Si O O O Si O Si Si O Si Si O O O O O O Si O O O O Si O O O O Si Si Si O O O Si Si Si O O O O O O O Si O O O Si O O Si Si O O Hf Hf O Hf Hf O Hf O O O O O Hf O O O O Hf O O Hf Hf Hf Hf Hf O Hf O O Hf Hf O O O O O O O O Hf O O Hf O Hf O O O O O Hf O O Hf O O O O O Hf O O O O Hf O Hf O O O Hf O O O Mo O O O O Mo O O Mo Mo O O O O O Gd O O O O Mo O Gd Mo O O O", "tags": "11100010101011010011110001001100010111001110101101010011110111000111000021212112221112111112212111112221211122222222222121111112212221112112122211111111111111111111111111111", "positions_angstrom": [[6.355, 3.246, 15.203], [1.058, 7.921, 9.368], [5.319, 3.075, 9.836], [3.056, 2.138, 5.163], [9.836, 2.84, 7.456], [6.588, 8.017, 8.412], [9.05, 6.372, 11.865], [6.633, 6.939, 7.208], [2.635, 8.226, 9.126], [5.746, 5.693, 6.72], [4.902, 3.957, 11.179], [9.728, 3.36, 5.901], [9.945, 7.618, 12.356], [9.268, 7.642, 17.302], [7.892, 8.933, 8.258], [1.698, 1.098, 11.858], [4.562, 0.267, 6.33], [6.863, 2.815, 7.396], [6.149, 6.879, 11.348], [0.384, 3.332, 11.547], [5.842, 0.247, 11.744], [6.471, 7.483, 9.899], [1.737, 2.535, 5.996], [1.404, 1.349, 7.073], [3.181, 6.99, 6.576], [0.442, 6.45, 9.74], [0.522, 5.616, 8.405], [4.098, 9.515, 7.197], [9.743, 9.174, 11.983], [3.03, 6.703, 12.607], [2.936, 9.624, 8.348], [5.341, 8.984, 8.086], [10.031, 4.957, 6.026], [9.434, 1.216, 11.675], [1.696, 6.51, 6.175], [0.365, 1.774, 11.159], [3.396, 8.259, 10.517], [7.365, 9.621, 16.402], [3.284, 7.019, 8.21], [5.412, 4.876, 8.082], [1.843, 10.478, 13.023], [0.556, 1.653, 9.56], [5.53, 5.429, 11.078], [1.871, 3.975, 6.765], [5.44, 3.256, 12.533], [6.883, 3.196, 5.801], [2.352, 5.359, 12.047], [0.067, 3.979, 12.993], [3.531, 8.483, 6.074], [1.462, 4.805, 13.305], [0.426, 2.668, 5.041], [3.651, 8.093, 12.089], [5.512, 3.273, 8.196], [0.095, 1.511, 8.028], [9.41, 6.301, 10.273], [7.517, 6.695, 12.148], [1.386, 5.819, 10.858], [8.184, 9.53, 12.505], [6.562, 4.777, 5.671], [3.031, 9.385, 12.827], [9.633, 9.4, 10.346], [8.702, 10.038, 9.12], [9.449, 0.382, 7.93], [4.343, 6.039, 5.996], [8.344, 2.953, 5.193], [5.838, 2.445, 13.87], [3.317, 4.214, 11.416], [5.255, 7.898, 12.239], [0.892, 5.282, 6.866], [4.426, 1.811, 5.954], [4.299, 2.592, 7.377], [5.72, 2.302, 5.106], [7.482, 1.79, 24.529], [0.192, 2.87, 20.791], [2.229, 0.647, 24.949], [0.406, 8.35, 20.711], [3.981, 1.797, 24.529], [5.636, 4.398, 21.297], [5.902, 9.059, 17.712], [2.226, 5.9, 24.957], [0.478, 3.05, 22.95], [9.229, 8.34, 24.898], [2.251, 4.005, 15.856], [9.008, 0.143, 18.609], [4.227, 2.817, 20.895], [5.734, 0.647, 24.952], [2.298, 6.995, 15.442], [4.186, 2.168, 16.828], [3.908, 4.123, 19.376], [7.301, 0.403, 20.177], [6.085, 9.594, 21.321], [0.476, 5.576, 23.142], [3.976, 7.05, 24.526], [6.118, 2.615, 17.308], [9.229, 9.708, 23.42], [5.524, 5.49, 19.313], [7.407, 7.825, 20.933], [8.818, 4.95, 17.638], [7.503, 3.557, 20.811], [1.938, 6.858, 20.821], [9.226, 5.898, 24.959], [0.478, 1.793, 24.53], [5.73, 9.712, 23.424], [5.488, 7.062, 20.821], [5.728, 5.903, 24.956], [2.269, 9.49, 21.211], [6.322, 0.738, 18.293], [4.854, 7.609, 16.507], [7.481, 0.325, 23.131], [5.728, 3.089, 24.904], [9.23, 3.085, 24.912], [2.228, 9.714, 23.42], [2.226, 8.342, 24.892], [0.478, 8.302, 22.939], [7.479, 7.048, 24.529], [0.478, 0.329, 23.134], [9.228, 4.458, 23.437], [7.488, 3.048, 22.95], [5.725, 8.343, 24.898], [7.213, 8.916, 19.256], [3.98, 8.302, 22.94], [8.698, 1.942, 20.495], [2.163, 5.166, 19.613], [10.255, 5.496, 15.463], [2.216, 3.905, 21.309], [2.219, 0.157, 19.297], [9.283, 4.291, 21.388], [7.484, 8.297, 22.942], [3.978, 5.575, 23.143], [5.301, 4.749, 17.187], [3.982, 0.328, 23.136], [5.729, 4.463, 23.434], [2.231, 3.088, 24.904], [7.252, 5.936, 15.336], [6.105, 1.887, 20.895], [8.084, 2.143, 16.693], [0.477, 7.05, 24.526], [9.477, 7.139, 19.924], [3.737, 8.022, 20.66], [9.228, 0.642, 24.95], [9.101, 9.361, 21.268], [7.481, 5.574, 23.142], [2.226, 4.461, 23.433], [3.981, 3.05, 22.947], [4.652, 5.546, 14.538], [0.62, 3.995, 19.271], [1.446, 5.504, 15.942], [3.738, 6.627, 19.036], [1.249, 8.812, 18.939], [2.163, 0.604, 14.507], [1.533, 6.02, 17.74], [7.489, 0.585, 11.853], [4.536, 9.994, 16.186], [9.35, 5.057, 12.744], [8.632, 0.342, 16.923], [8.528, 6.517, 18.325], [0.385, 9.779, 12.938], [7.463, 5.807, 20.08], [0.789, 1.13, 20.106], [4.659, 1.462, 14.366], [4.089, 9.151, 18.917], [8.605, 4.038, 15.372], [6.644, 3.626, 18.92], [3.646, 1.295, 19.902], [7.636, 0.488, 9.941], [10.041, 0.098, 16.043], [3.489, 0.839, 15.84], [2.326, 0.329, 17.204], [2.686, 7.958, 17.407], [5.577, 5.999, 15.865], [6.672, 6.875, 17.947], [10.04, 3.054, 14.163], [7.254, 1.735, 13.318]]}, "structure_after_r2SCAN": {"cell_angstrom": [10.5, 10.5, 30.0], "elements": "O O O O O Si Si O Si Si Si Si O O O O O O Si O O O Si O Si Si O Si Si O O O O O O Si O O O O Si O O O O Si Si Si O O O Si Si Si O O O O O O O Si O O O Si O O Si Si O O Hf Hf O Hf Hf O Hf O O O O O Hf O O O O Hf O O Hf Hf Hf Hf Hf O Hf O O Hf Hf O O O O O O O O Hf O O Hf O Hf O O O O O Hf O O Hf O O O O O Hf O O O O Hf O Hf O O O Hf O O O Mo O O O O Mo O O Mo Mo O O O O O Gd O O O O Mo O Gd Mo O O O", "tags": "11100010101011010011110001001100010111001110101101010011110111000111000021212112221112111112212111112221211122222222222121111112212221112112122211111111111111111111111111111", "positions_angstrom": [[6.39, 3.259, 15.145], [1.096, 7.906, 9.425], [5.35, 3.051, 9.82], [3.056, 2.138, 5.163], [9.836, 2.84, 7.456], [6.588, 8.017, 8.412], [9.102, 6.308, 11.901], [6.633, 6.939, 7.208], [2.663, 8.228, 9.136], [5.746, 5.693, 6.72], [4.966, 3.939, 11.152], [9.728, 3.36, 5.901], [9.98, 7.57, 12.375], [9.457, 7.606, 17.097], [7.892, 8.933, 8.258], [1.787, 1.079, 11.806], [4.562, 0.267, 6.33], [6.863, 2.815, 7.396], [6.211, 6.842, 11.33], [0.472, 3.32, 11.528], [5.936, 0.217, 11.814], [6.539, 7.479, 9.9], [1.737, 2.535, 5.996], [1.404, 1.349, 7.073], [3.181, 6.99, 6.576], [0.496, 6.418, 9.757], [0.522, 5.616, 8.405], [4.098, 9.515, 7.197], [9.81, 9.123, 11.963], [3.113, 6.708, 12.545], [2.936, 9.624, 8.348], [5.341, 8.984, 8.086], [10.031, 4.957, 6.026], [9.529, 1.186, 11.679], [1.696, 6.51, 6.175], [0.445, 1.759, 11.143], [3.483, 8.28, 10.492], [7.515, 9.558, 16.253], [3.284, 7.019, 8.21], [5.412, 4.876, 8.082], [1.941, 10.463, 12.972], [0.584, 1.647, 9.544], [5.544, 5.427, 11.012], [1.871, 3.975, 6.765], [5.601, 3.258, 12.466], [6.883, 3.196, 5.801], [2.449, 5.35, 12.019], [0.188, 3.946, 12.984], [3.531, 8.483, 6.074], [1.547, 4.831, 13.285], [0.426, 2.668, 5.041], [3.752, 8.099, 12.059], [5.512, 3.273, 8.196], [0.095, 1.511, 8.028], [9.479, 6.23, 10.318], [7.558, 6.59, 12.146], [1.486, 5.763, 10.815], [8.287, 9.516, 12.54], [6.562, 4.777, 5.671], [3.152, 9.392, 12.803], [9.651, 9.349, 10.328], [8.717, 10.022, 9.118], [9.449, 0.382, 7.93], [4.343, 6.039, 5.996], [8.344, 2.953, 5.193], [5.949, 2.44, 13.806], [3.391, 4.16, 11.45], [5.346, 7.88, 12.221], [0.892, 5.282, 6.866], [4.426, 1.811, 5.954], [4.299, 2.592, 7.377], [5.72, 2.302, 5.106], [7.663, 1.776, 24.332], [0.38, 2.883, 20.597], [2.41, 0.632, 24.751], [0.563, 8.321, 20.539], [4.162, 1.782, 24.331], [5.823, 4.38, 21.124], [6.054, 9.032, 17.554], [2.407, 5.886, 24.759], [0.66, 3.035, 22.753], [9.41, 8.325, 24.7], [2.437, 4.02, 15.735], [9.153, 0.132, 18.44], [4.423, 2.814, 20.711], [5.915, 0.632, 24.754], [2.405, 7.019, 15.256], [4.273, 2.128, 16.747], [4.09, 4.128, 19.222], [7.501, 0.39, 19.995], [6.286, 9.583, 21.144], [0.658, 5.561, 22.944], [4.158, 7.036, 24.329], [6.206, 2.595, 17.197], [9.411, 9.693, 23.222], [5.687, 5.497, 19.147], [7.566, 7.823, 20.75], [8.944, 4.934, 17.507], [7.684, 3.538, 20.62], [2.09, 6.847, 20.634], [9.408, 5.884, 24.762], [0.66, 1.778, 24.332], [5.912, 9.697, 23.226], [5.656, 7.06, 20.645], [5.91, 5.888, 24.758], [2.464, 9.478, 21.039], [6.485, 0.711, 18.12], [4.996, 7.602, 16.351], [7.663, 0.31, 22.934], [5.91, 3.074, 24.706], [9.411, 3.07, 24.714], [2.409, 9.699, 23.223], [2.407, 8.327, 24.695], [0.659, 8.287, 22.742], [7.661, 7.033, 24.331], [0.659, 0.314, 22.936], [9.41, 4.443, 23.239], [7.67, 3.033, 22.753], [5.906, 8.328, 24.701], [7.38, 8.903, 19.081], [4.161, 8.288, 22.743], [8.878, 1.945, 20.29], [2.348, 5.164, 19.427], [10.396, 5.454, 15.377], [2.388, 3.926, 21.126], [2.41, 0.142, 19.193], [9.463, 4.283, 21.198], [7.665, 8.282, 22.744], [4.159, 5.56, 22.946], [5.419, 4.759, 17.056], [4.164, 0.314, 22.938], [5.91, 4.448, 23.236], [2.412, 3.073, 24.706], [7.378, 5.948, 15.184], [6.291, 1.876, 20.701], [8.156, 2.133, 16.557], [0.658, 7.035, 24.328], [9.627, 7.145, 19.756], [3.904, 7.991, 20.481], [9.409, 0.627, 24.752], [9.269, 9.36, 21.089], [7.662, 5.56, 22.945], [2.407, 4.446, 23.235], [4.162, 3.036, 22.749], [4.774, 5.544, 14.383], [0.839, 3.959, 19.057], [1.6, 5.507, 15.792], [3.901, 6.622, 18.877], [1.389, 8.827, 18.807], [2.245, 0.61, 14.442], [1.7, 6.05, 17.582], [7.586, 0.567, 11.869], [4.748, 9.992, 16.036], [9.424, 4.993, 12.784], [8.726, 0.34, 16.762], [8.684, 6.527, 18.151], [0.513, 9.713, 12.845], [7.625, 5.806, 19.9], [0.991, 1.135, 19.978], [4.759, 1.446, 14.252], [4.271, 9.14, 18.784], [8.706, 4.018, 15.262], [6.775, 3.626, 18.761], [3.835, 1.332, 19.674], [7.692, 0.494, 9.965], [10.13, 0.131, 15.857], [3.63, 0.798, 15.727], [2.515, 0.165, 17.098], [2.805, 8.041, 17.2], [5.704, 5.988, 15.72], [6.819, 6.869, 17.779], [10.223, 2.982, 14.142], [7.392, 1.744, 13.337]]}, "run_times": ["melt and quench of 2 cells with the learned potential PET-MAD, 64 runs (173 atoms): 2,677 to 6,083 s each on 4 vCPUs (AMD EPYC, Intel Xeon).", "r²SCAN relaxation in VASP, 128 runs (173 atoms): 1,698 to 10,120 s each on 16 vCPUs (AMD EPYC, Intel Xeon).", "HSE06 single point in VASP, 4 runs (173 atoms): 1,449 to 2,208 s each on 16 vCPUs (AMD EPYC, Intel Xeon)."]}